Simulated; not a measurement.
{"title": "CCl₄ breaking its C–Cl bond, on bare NiO(100)", "sort": "an etchant's dissociation", "process": "chemical etching, by neutral molecules or atoms in a vacuum, with no ions, light or solvent", "equation": "the surface + CCl₄(g) → CCl₃ (on 2 Ni) + Cl (on 1 Ni), where the CCl₃ is held only through its Cl, with no bond from its C to the surface", "notation": "A star marks an atom that is bound to the rest of the solid, a dot a dangling bond, and (g) one molecule or atom in the gas.", "surface": "bare NiO(100).", "molecules": ["CCl₄, carbon tetrachloride"], "series": [{"series": "A molecule breaks one of its bonds on a bare surface (the surface: bare NiO(100))", "what_changes": "the etchant", "here": "CCl₄"}, {"series": "A molecule breaks one of its bonds on a bare surface (the etchant: CCl₄)", "what_changes": "the surface and its site", "here": "bare NiO(100)"}], "method": {"slab": "The slab was cut from the bulk crystal, with 3 planes, of which the lowest is held. Its (111) planes of Ni have opposed moments, and the lattice is cubic, at that state's relaxed volume. Its back is bare and relaxed. For this record DFT relaxed all but the 32 held atoms of the slab's 96 (Ni₄₈O₄₈), in a periodic cell of 11.74 by 11.74 Å at 90° (1.38 nm²) that is 22.5 Å high.", "dft": "Plane-wave PAW DFT, with a cutoff of 540 eV (around which the plane waves fade out), the Γ point alone, Gaussian smearing of 0.01 eV and a dipole correction. Each gas is one molecule in a box, at the same cutoff. Structures were converged on r²SCAN+rVV10's own forces, to 0.03 eV/Å unless a doubt says otherwise, by our optimiser, in which a learned potential only chooses the next point. Each energy is then a single point with a search for lower electronic states, magnetic ones included. The values in HSE06-D3(BJ), rev-vdW-DF2 and RPBE are such single points on r²SCAN+rVV10's structures, and not those methods' own minima or saddles. RPBE has no dispersion term, so can put a state that dispersion binds, as it does a large adsorbed molecule, far too high.", "search": "Paths were searched with the potential PET-MAD (PET-MAD-S 1.6, learned from r²SCAN without spin), with D3(BJ) added. From 1 choice of reacting atoms it relaxed 151 poses with the bonds half made, tried to climb from 3 of them to saddles, and drove the bonds from 16 other starts, and found 16 paths, repeats included. 2 of the lowest paths were then tried in DFT. The record gives one that runs downhill from the gas if there is one, and otherwise the lowest, preferring those without side reactions. Each saddle has a negative curvature in DFT, and was followed down on both sides. A lower path, or another reaction altogether, may exist. Any barrier between the gas and the path's start wasn't searched for in DFT. Beside those counts, a second search from 22 new starts, with another learned potential, offered DFT one further path. The lowest product was sought from poses of the whole gas, and then by 638 relaxations in another learned potential, with the fragments set down at random sites or as in like cases' products. DFT relaxed 5 of the forms that those searches gave. The times that are listed leave out those searches' runs on the potentials.", "zero_point_terms": "They are harmonic, from the vibrations of 15 atoms at and around the reacting bonds, with all the others held.", "warnings": "The optimiser's points go through the program's interface for dynamics, which can warn of a trajectory's energy whenever the search jumps to an unrelated structure. A real change of electronic state at a given structure shows against its single point, and is then listed as a doubt."}, "known_errors": ["This sort of step hasn't been checked against measurements. Where 17 saddles from the same search were set against experiments, mostly for small molecules on silicon and metals, r²SCAN+rVV10's energy from the gas was off by 0.38 eV on average (70% of their mean size), and too low in 16.", "In a random 44 steps with a whole barrier, a harder search from another seed moved that by a mean 0.04 eV (3%), and lowered no highest saddle by over 0.05 eV, but in two it found only a barrier 0.3 or 0.5 eV (5 or 48%) higher. Of eight with a partial or stray path, it lowered one by 1.05 eV (75% of those barriers' mean). Of 11 with no barrier, it gave a saddle in one. ", "Energies are electronic ones, extrapolated to no smearing, with no zero-point, thermal or entropy terms and no spin–orbit coupling. They hold for this slab and coverage, and the slab's size wasn't varied for this case.", "The usual search tries only some starts, at nearby pairs of sites, so for a dissociation it can miss a much easier route, such as an attack from another side or by a farther atom."], "doubts": ["No Hubbard U is applied to Ni.", "Some of these results are doubtful; see the notes after them."], "reacting_bonds": {"mechanism_searched": "One C–Cl bond parts. The halves were drawn towards open atoms of the surface, but are free to end anywhere, or to part further.", "site_and_mechanism": "with Cl drawn to Ni and C to O", "bonds_to_break": ["Cl98–C97"], "pairs_that_the_search_drew_together": ["Ni65–Cl98", "O81–C97"]}, "outcome": "One saddle was found on the path. The lowest product found with no other bond of the gas parted is CCl₃ (on 2 Ni and 1 O) + Cl (on 1 Ni).", "values": [{"quantity": "barrier", "definition": "The energy of the saddle less that of the path's start.", "eV": {"r²SCAN+rVV10": 0.61, "HSE06-D3(BJ)": 1.46, "rev-vdW-DF2": 0.27, "RPBE": 0.38}, "agreement": "The slab's 3 methods with dispersion span 1.19 eV, or 195% of r²SCAN+rVV10's value.", "zero_point_term_to_add_eV": {"r²SCAN+rVV10": -0.04}}, {"quantity": "saddle's energy from the gas", "definition": "The energy of the saddle less that of the reactants apart. It's negative where the saddle lies below the gas's level.", "eV": {"r²SCAN+rVV10": -0.24, "HSE06-D3(BJ)": 0.74, "rev-vdW-DF2": -0.42, "RPBE": 0.78}, "agreement": "The slab's 3 methods with dispersion disagree on the sign, and span 1.16 eV, or 483% of r²SCAN+rVV10's value. RPBE, without dispersion, has the opposite sign to r²SCAN+rVV10.", "zero_point_term_to_add_eV": {"r²SCAN+rVV10": -0.02}}, {"quantity": "reverse barrier", "definition": "The energy of the saddle less that of the path's end.", "eV": {"r²SCAN+rVV10": 0.12, "HSE06-D3(BJ)": 0.21, "rev-vdW-DF2": 0.1, "RPBE": 0.11}, "agreement": "The slab's 3 methods with dispersion span 0.11 eV, or 92% of r²SCAN+rVV10's value.", "zero_point_term_to_add_eV": {"r²SCAN+rVV10": -0.02}}, {"quantity": "largest rise", "definition": "Each method's own largest rise from one state to a later one, between the reactants and the products, among the states that it calculated. In r²SCAN+rVV10 it's from the path's start to the saddle.", "eV": {"r²SCAN+rVV10": 0.61, "HSE06-D3(BJ)": 1.46, "rev-vdW-DF2": 0.27, "RPBE": 0.78}, "agreement": "The slab's 3 methods with dispersion span 1.19 eV, or 195% of r²SCAN+rVV10's value.", "zero_point_term_to_add_eV": {"r²SCAN+rVV10": -0.04}}, {"quantity": "adsorption energy", "definition": "The energy of the path's start less that of the reactants apart. It's negative where the gas binds, before it reacts. Only places near the reacting sites were searched.", "eV": {"r²SCAN+rVV10": -0.85, "HSE06-D3(BJ)": -0.72, "rev-vdW-DF2": -0.69, "RPBE": 0.4}, "agreement": "The slab's 3 methods with dispersion agree on the sign, and span 0.16 eV, or 19% of r²SCAN+rVV10's value. RPBE, without dispersion, has the opposite sign to r²SCAN+rVV10.", "zero_point_term_to_add_eV": {"r²SCAN+rVV10": 0.02}}, {"quantity": "reaction energy", "definition": "The energy of the path's end less that of the reactants apart. It's negative where the step releases energy. The product is the minimum in which this path ends, and may not be the lowest.", "eV": {"r²SCAN+rVV10": -0.36, "HSE06-D3(BJ)": 0.53, "rev-vdW-DF2": -0.51, "RPBE": 0.67}, "agreement": "The slab's 3 methods with dispersion disagree on the sign, and span 1.04 eV, or 289% of r²SCAN+rVV10's value. RPBE, without dispersion, has the opposite sign to r²SCAN+rVV10.", "zero_point_term_to_add_eV": {"r²SCAN+rVV10": 0.0}}, {"quantity": "reaction energy to the lowest product found", "definition": "The energy of the same bond's splitting, to the lowest product of a separate search over sites and conformers, which a learned potential proposed and DFT relaxed. No path to that product was calculated. This case's series take this value. In it C97 is bonded to O94, Cl100, Cl99 and Cl101; Cl98 is bonded to Ni75. The lowest product also has Ni46–O94 parted, which its energy includes.", "eV": {"r²SCAN+rVV10": -1.92, "HSE06-D3(BJ)": -1.77, "rev-vdW-DF2": -1.88, "RPBE": -0.52}, "agreement": "The slab's 3 methods with dispersion agree on the sign, and span 0.15 eV, or 8% of r²SCAN+rVV10's value. RPBE, without dispersion, has the same sign as r²SCAN+rVV10."}], "rate_constants": {"about": "log₁₀ of rates in s⁻¹ over one saddle at one site, by harmonic transition-state theory. Each takes its method's energies, and r²SCAN+rVV10's quantum vibrations of the atoms that the zero-point terms cover, with those under 50 cm⁻¹ raised to that. The spread is that of the methods with dispersion. It isn't the whole error, since tunnelling, other paths, anharmonic motion and the other atoms' entropy are left out. None is given where a barrier is too low for the theory, or from a molecule that the method binds by under 3kT. They haven't been checked against measurements, and aren't rates of growth or etching.", "tables": [{"of": "From the gas over the saddle. It's for a free site and an ideal gas at 1 Torr, and holds while adsorbed molecules mostly desorb again. None is given where they would mostly fill the site.", "rates": [{"celsius": 25, "log10_per_second": {"r²SCAN+rVV10": null, "HSE06-D3(BJ)": -11.0, "rev-vdW-DF2": null, "RPBE": -11.7}}, {"celsius": 250, "log10_per_second": {"r²SCAN+rVV10": 4.1, "HSE06-D3(BJ)": -5.3, "rev-vdW-DF2": null, "RPBE": -5.6}}, {"celsius": 600, "log10_per_second": {"r²SCAN+rVV10": 3.6, "HSE06-D3(BJ)": -2.0, "rev-vdW-DF2": null, "RPBE": -2.2}}]}, {"of": "From the path's start over the saddle. The molecule can desorb instead, so this doesn't rank gases by how readily they react.", "rates": [{"celsius": 25, "log10_per_second": {"r²SCAN+rVV10": 3.4, "HSE06-D3(BJ)": -10.9, "rev-vdW-DF2": 9.1, "RPBE": null}, "spread_in_decades": 20.0}, {"celsius": 250, "log10_per_second": {"r²SCAN+rVV10": 7.7, "HSE06-D3(BJ)": -0.4, "rev-vdW-DF2": 11.0, "RPBE": null}, "spread_in_decades": 11.4}, {"celsius": 600, "log10_per_second": {"r²SCAN+rVV10": 10.1, "HSE06-D3(BJ)": 5.2, "rev-vdW-DF2": 12.0, "RPBE": null}, "spread_in_decades": 6.8}]}, {"of": "Backwards from the path's end over the saddle.", "rates": [{"celsius": 25, "log10_per_second": {"r²SCAN+rVV10": 10.4, "HSE06-D3(BJ)": 9.0, "rev-vdW-DF2": 10.8, "RPBE": 10.6}, "spread_in_decades": 1.8}, {"celsius": 250, "log10_per_second": {"r²SCAN+rVV10": 11.2, "HSE06-D3(BJ)": 10.4, "rev-vdW-DF2": 11.5, "RPBE": 11.4}, "spread_in_decades": 1.1}, {"celsius": 600, "log10_per_second": {"r²SCAN+rVV10": 11.7, "HSE06-D3(BJ)": 11.2, "rev-vdW-DF2": 11.8, "RPBE": 11.7}, "spread_in_decades": 0.6}]}]}, "notes": ["HSE06-D3(BJ)'s values are less sure, since the program warned of the surface before the step, the path's start, the saddle and the path's end (dispersion reference change).", "D3's coefficients for Ni switch near these structures, by a step of about 0.07 eV for each such atom, so HSE06-D3(BJ)'s values, and any that build on them, are less sure.", "rev-vdW-DF2's values are less sure, since the program warned of the saddle (changed spin)."], "states": {"about": "All of these are r²SCAN+rVV10's, unless a key names another method. An atom's number is its place in the cell, and a bonded neighbour is any atom within about 1.3 times the sum of the covalent radii, which at a saddle can be a mere contact. Energies count from the surface before the step, with any arriving gas far away. An imaginary wavenumber is from DFT's curvature along a direction that the optimiser's model gave, so its size is a lower limit. Atoms' moments are Hirshfeld's. A slab's gap and edges are those of the whole thin slab at its k-points, surface states and underside included, so they aren't the material's own. Where a molecule has no bound empty level, its LUMO is a state of its box. The dipole is the whole cell's, and is positive where its positive end is on top.", "in_order": [{"state": "the surface before the step", "is": "a minimum", "bonded_neighbours_Å": {"Ni65": "O49 2.04, O93 2.07, O96 2.07, O84 2.08, O81 2.08", "O81": "Ni33 2.06, Ni73 2.07, Ni74 2.07, Ni66 2.08, Ni65 2.08"}, "bader_charges_e": {"Ni65": 1.25, "O81": -1.25}, "moments_muB": {"cell": 0.0, "Ni1": 1.6, "Ni2": 1.6, "Ni3": 1.6, "Ni4": 1.6}, "gap_eV": {"r²SCAN+rVV10": 1.88, "HSE06-D3(BJ)": 3.6}, "band_edges_from_the_vacuum_eV": {"r²SCAN+rVV10": {"highest_filled": -4.78, "lowest_empty": -2.9}, "HSE06-D3(BJ)": {"highest_filled": -5.6, "lowest_empty": -2.0}}, "dipole_e_Å": 0.0}, {"state": "the arriving gas", "is": "a molecule of CCl₄", "lengths_Å": {"Cl98–C97": 1.77}, "bonded_neighbours_Å": {"C97": "Cl99 1.77, Cl100 1.77, Cl101 1.77, Cl98 1.77", "Cl98": "C97 1.77"}, "bader_charges_e": {"C97": 0.54, "Cl98": -0.13}, "homo_lumo_gap_eV": {"r²SCAN+rVV10": 5.31, "HSE06-D3(BJ)": 6.55}}, {"state": "the path's start", "is": "a minimum", "energy_eV": -0.85, "lengths_Å": {"Cl98–C97": 1.79, "Ni65–Cl98": 2.5, "O81–C97": 3.39}, "bonded_neighbours_Å": {"Ni65": "O49 2.07, O81 2.08, O84 2.09, O93 2.09, O96 2.09, Cl98 2.50", "O81": "Ni33 2.03, Ni74 2.07, Ni66 2.07, Ni73 2.07, Ni65 2.08", "C97": "Cl101 1.76, Cl99 1.77, Cl98 1.79, Cl100 1.79", "Cl98": "C97 1.79, Ni65 2.50"}, "bader_charges_e": {"Ni65": 1.25, "O81": -1.25, "C97": 0.52, "Cl98": -0.13, "sum over the atoms from the gas": 0.01}, "moments_muB": {"cell": 0.0, "Ni1": 1.6, "Ni2": 1.6, "Ni3": 1.6, "Ni4": 1.6}, "gap_eV": {"r²SCAN+rVV10": 1.41, "HSE06-D3(BJ)": 2.86}, "dipole_e_Å": 0.26, "other_bonds_since_the_reactants": "Ni73–Cl100 formed"}, {"state": "the saddle", "is": "a saddle", "energy_eV": -0.24, "lengths_Å": {"Cl98–C97": 2.6, "Ni65–Cl98": 2.28, "O81–C97": 3.4}, "imaginary_wavenumber_per_cm": 100, "bonded_neighbours_Å": {"Ni65": "O81 2.07, O84 2.12, O93 2.12, O96 2.15, O49 2.18, Cl98 2.28", "O81": "Ni33 1.99, Ni74 2.05, Ni66 2.07, Ni65 2.07, Ni73 2.08", "C97": "Cl101 1.70, Cl99 1.73, Cl100 1.74", "Cl98": "Ni65 2.28"}, "bader_charges_e": {"Ni65": 1.26, "O81": -1.23, "C97": 0.45, "Cl98": -0.54, "sum over the atoms from the gas": -0.49}, "moments_muB": {"cell": 0.0, "Ni1": 1.61, "Ni68": -1.61, "Ni3": 1.6, "Ni2": 1.6}, "gap_eV": {"r²SCAN+rVV10": 0.08, "HSE06-D3(BJ)": 0.35}, "dipole_e_Å": -0.28, "other_bonds_since_the_reactants": "Ni73–Cl100 formed"}, {"state": "the path's end", "is": "a minimum", "energy_eV": -0.36, "lengths_Å": {"Cl98–C97": 3.33, "Ni65–Cl98": 2.26, "O81–C97": 3.28}, "bonded_neighbours_Å": {"Ni65": "O81 2.09, O84 2.13, O93 2.13, O96 2.14, Cl98 2.26", "O81": "Ni33 2.01, Ni74 2.06, Ni66 2.06, Ni73 2.08, Ni65 2.09", "C97": "Cl101 1.69, Cl100 1.72, Cl99 1.74", "Cl98": "Ni65 2.26"}, "bader_charges_e": {"Ni65": 1.24, "O81": -1.24, "C97": 0.43, "Cl98": -0.68, "sum over the atoms from the gas": -0.63}, "moments_muB": {"cell": -2.0, "Ni79": 1.61, "Ni68": -1.61, "Ni1": 1.6, "Ni2": 1.6}, "gap_eV": {"r²SCAN+rVV10": 0.3, "HSE06-D3(BJ)": 1.51}, "dipole_e_Å": -0.42, "other_bonds_since_the_reactants": "Ni73–Cl100 and Ni74–Cl99 formed"}]}, "structures": {"about": "Positions in Å of the reacting groups and the atoms that hold them, with the vacuum along +z. The minima and saddles are r²SCAN+rVV10's. The slab is periodic in its plane, so two bonded atoms may be printed a cell apart.", "the path's start": "Ni33 13.20 13.20 8.05; O49 11.73 11.73 8.07; Ni65 11.73 11.74 10.14; Ni66 11.72 14.67 10.10; Ni73 14.64 11.74 10.14; Ni74 14.65 14.67 10.10; O81 13.19 13.21 10.07; O84 13.19 10.24 10.09; O93 10.24 13.21 10.11; O96 10.24 10.26 10.13; C97 13.10 12.43 13.37; Cl98 11.69 11.61 12.64; Cl99 13.03 14.17 13.05; Cl100 14.61 11.73 12.69; Cl101 13.08 12.14 15.11", "the saddle": "Ni33 13.20 13.19 8.05; O49 11.68 11.69 8.07; Ni65 11.73 11.75 10.24; Ni66 11.71 14.66 10.10; Ni73 14.65 11.73 10.15; Ni74 14.64 14.65 10.13; O81 13.19 13.21 10.05; O84 13.20 10.23 10.07; O93 10.23 13.23 10.05; O96 10.23 10.24 9.98; C97 13.77 12.72 13.36; Cl98 11.56 11.68 12.51; Cl99 13.89 14.37 12.84; Cl100 14.90 11.63 12.62; Cl101 13.60 12.52 15.05", "the path's end": "Ni33 13.20 13.19 8.07; O49 11.66 11.66 8.05; Ni65 11.71 11.73 10.27; Ni66 11.71 14.66 10.10; Ni73 14.65 11.73 10.16; Ni74 14.65 14.65 10.16; O81 13.18 13.21 10.08; O84 13.21 10.23 10.07; O93 10.22 13.23 10.05; O96 10.23 10.23 9.87; C97 14.04 13.10 13.23; Cl98 11.26 11.43 12.47; Cl99 14.67 14.62 12.68; Cl100 14.85 11.69 12.64; Cl101 13.55 13.05 14.85"}, "notes_on_the_results": {"doubts": ["The program warned of the lowest product in HSE06-D3(BJ) (dispersion reference change).", "The total spin changes between the saddle and the path's end. The crossing between the spin states wasn't calculated, and may lie higher or slow the step."]}, "run_times": ["search for the step's paths with the learned potential PET-MAD and D3(BJ) (101 atoms): 1,736 s on 16 vCPUs (AMD EPYC).", "starts for a second search with the learned potential PET-MAD and D3(BJ) (101 atoms): 303 s on 8 vCPUs (Intel Xeon).", "searches for saddles and their ends with a learned potential, and not DFT (101 atoms): 227 s on one shared H100.", "single points on a second search's paths with the learned potential PET-MAD and D3(BJ) (101 atoms): 45 s on 4 vCPUs (Intel Xeon).", "r²SCAN+rVV10 relaxation, with the learned potential PET-MAD choosing the steps, 8 runs (96 to 101 atoms): 264 to 535 s each on 16 vCPUs (AMD EPYC 9755, Intel Xeon, Intel Xeon 6975P-C).", "r²SCAN+rVV10 single point, with a search for lower electronic states, 11 runs (96 to 101 atoms): 439 to 1,177 s each on 16 vCPUs (AMD EPYC, AMD EPYC 9755, Intel Xeon).", "r²SCAN+rVV10 relaxation of a molecule in the DFT code, with the learned potential PET-MAD choosing the steps (5 atoms): 26 s on 8 vCPUs (AMD EPYC).", "r²SCAN+rVV10 single point of a molecule in the DFT code, with a search for lower electronic states (5 atoms): 29 s on 8 vCPUs (AMD EPYC).", "r²SCAN+rVV10 search for saddles and their ends in the DFT code, with the learned potential PET-MAD choosing the steps (101 atoms): 15,263 s on 16 vCPUs (Intel Xeon).", "rev-vdW-DF2 single point, with a search for lower electronic states, 2 runs (96 to 101 atoms): 199 to 540 s each on 16 vCPUs (AMD EPYC, Intel Xeon 6975P-C).", "RPBE single point, with a search for lower electronic states, 2 runs (96 to 101 atoms): 415 to 629 s each on 16 vCPUs (Intel Xeon, Intel Xeon 6975P-C).", "HSE06-D3(BJ) single point, with a search for lower electronic states (101 atoms): 20 s on one H100.", "ωB97M-V single point, with a search for lower electronic states (101 atoms): 63 s on one H100.", "rev-vdW-DF2 single point of a molecule in the DFT code, with a search for lower electronic states (5 atoms): 22 s on 8 vCPUs (AMD EPYC).", "RPBE single point of a molecule in the DFT code, with a search for lower electronic states (5 atoms): 11 s on 8 vCPUs (AMD EPYC).", "HSE06-D3(BJ) single point of a molecule in the DFT code, with a search for lower electronic states (5 atoms): 22 s on 8 vCPUs (AMD EPYC).", "HSE06-D3(BJ) single point, with a search for lower electronic states (96 atoms): 765 s on 16 vCPUs (AMD EPYC).", "rev-vdW-DF2 single points on 3 structures in the DFT code, with a search for lower electronic states (101 atoms): 1,514 s on 16 vCPUs (Intel Xeon).", "RPBE single points on 3 structures in the DFT code, with a search for lower electronic states (101 atoms): 1,532 s on 16 vCPUs (Intel Xeon).", "HSE06-D3(BJ) single points on 3 structures in the DFT code, with a search for lower electronic states (101 atoms): 96 s on one H100.", "r²SCAN+rVV10 force constants by finite differences in the DFT code, 4 runs (96 to 101 atoms): 1,047 to 3,938 s each on 16 vCPUs (AMD EPYC, Intel Xeon).", "r²SCAN+rVV10 force constants by finite differences in the DFT code (5 atoms): 99 s on 8 vCPUs (AMD EPYC)."]}